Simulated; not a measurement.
{"series": "Monolayers with C on the site of an anion beside C on the site of an anion across the layer", "what_changes": "the host", "about": "These values are gathered from the members' own records, and the series may have further members that aren't given here. A pair of members is compared in the methods that have both. The methods disagree on it if two put it in opposite orders, each by more than any stated margin, and it's otherwise too close to tell if one is within that margin. Signs are counted likewise. A percentage is null where the mean size is within the margin. Agreement between methods doesn't show that they're right.", "quantities": [{"quantity": "the neutral defect's formation energy, with every element from its own phase, in eV", "methods_and_checks": ["Plane-wave DFT, of single defects or pairs in free-standing monolayers, in cells of 72 to 252 sites at Γ, with no spin–orbit coupling. Each charge's lowest shape and spin was searched for, and charged cells are corrected to a lone defect. HSE06, r²SCAN+rVV10 and rev-vdW-DF2 are relaxed on their own lattices. The screened hybrid, whose exact exchange follows the sheet's screening, is a single point on HSE06's structure. X_Y is X on a site of Y, v a vacancy, ad an adatom and i an interstitial. The levels missed their lab check, by about 15% of the gap against 12 that were measured on substrates, and ordered those no better than chance. HSE06's type of doping was right in 24 of 26 cases. No formation energy was checked against a measurement."], "members": [{"member": "C_S–C_S(across) in MoS₂", "HSE06": 7.5, "r²SCAN+rVV10": 7.24, "rev-vdW-DF2": 7.08}, {"member": "C_S–C_S(across) in WS₂", "HSE06": 7.39, "r²SCAN+rVV10": 7.11, "rev-vdW-DF2": 6.93}, {"member": "C_Se–C_Se(across) in WSe₂", "HSE06": 6.38, "r²SCAN+rVV10": 6.0, "rev-vdW-DF2": 5.72}, {"member": "C_Se–C_Se(across) in MoSe₂", "HSE06": 6.67, "r²SCAN+rVV10": 6.33, "rev-vdW-DF2": 6.05}, {"member": "C_Te–C_Te(across) in MoTe₂", "HSE06": 5.37, "r²SCAN+rVV10": 4.97, "rev-vdW-DF2": 4.75}, {"member": "C_S–C_S(across) in HfS₂", "HSE06": 7.16, "r²SCAN+rVV10": 7.23, "rev-vdW-DF2": 6.77}, {"member": "C_S–C_S(across) in SnS₂", "note": "At the charge 0, r²SCAN+rVV10 has another shape or spin than HSE06, and rev-vdW-DF2 starts from that. At the charge 0 the same atoms were 0.8 eV lower as another defect, in HSE06, which isn't counted.", "HSE06": 6.4, "r²SCAN+rVV10": 6.75, "rev-vdW-DF2": 6.17}], "agreement": {"margin": 0.1, "all methods": {"on_each_member's_sign": {"agree": 7, "disagree": 0}, "on_each_pair's_order": {"agree": 17, "disagree": 2, "too_close_to_tell": 2}}, "r²SCAN+rVV10 against HSE06": {"on_each_member's_sign": {"agree": 7, "disagree": 0}, "on_each_pair's_order": {"agree": 17, "disagree": 2, "too_close_to_tell": 2}, "mean_difference": -0.177, "mean_absolute_difference_as_percent_of_the_mean_size": 4.4, "mean_absolute_difference_in_changes_between_members_as_percent_of_their_mean_size": 35.2}, "rev-vdW-DF2 against HSE06": {"on_each_member's_sign": {"agree": 7, "disagree": 0}, "on_each_pair's_order": {"agree": 19, "disagree": 1, "too_close_to_tell": 1}, "mean_difference": -0.486, "mean_absolute_difference_as_percent_of_the_mean_size": 7.3, "mean_absolute_difference_in_changes_between_members_as_percent_of_their_mean_size": 21.3}}}, {"quantity": "the (+1/0) level, in eV above the middle of each method's own gap", "methods_and_checks": ["Plane-wave DFT, of single defects or pairs in free-standing monolayers, in cells of 72 to 252 sites at Γ, with no spin–orbit coupling. Each charge's lowest shape and spin was searched for, and charged cells are corrected to a lone defect. HSE06, r²SCAN+rVV10 and rev-vdW-DF2 are relaxed on their own lattices. The screened hybrid, whose exact exchange follows the sheet's screening, is a single point on HSE06's structure. X_Y is X on a site of Y, v a vacancy, ad an adatom and i an interstitial. The levels missed their lab check, by about 15% of the gap against 12 that were measured on substrates, and ordered those no better than chance. HSE06's type of doping was right in 24 of 26 cases. No formation energy was checked against a measurement."], "members": [{"member": "C_S–C_S(across) in MoS₂", "note": "HSE06's gap is 2.22 eV.", "HSE06": -1.17, "screened hybrid": -1.14, "r²SCAN+rVV10": -1.12, "rev-vdW-DF2": -1.13}, {"member": "C_S–C_S(across) in WS₂", "note": "HSE06's gap is 2.36 eV.", "HSE06": -1.31, "screened hybrid": -1.27, "r²SCAN+rVV10": -1.22, "rev-vdW-DF2": -1.21}, {"member": "C_Se–C_Se(across) in WSe₂", "note": "HSE06's gap is 2.08 eV.", "HSE06": -1.23, "screened hybrid": -1.19, "r²SCAN+rVV10": -1.12}, {"member": "C_Se–C_Se(across) in MoSe₂", "note": "HSE06's gap is 1.98 eV.", "HSE06": -1.1, "screened hybrid": -1.08, "r²SCAN+rVV10": -1.04}, {"member": "C_Te–C_Te(across) in MoTe₂", "note": "HSE06's gap is 1.57 eV. At the charge +1 the carrier is lower when spread over the cell in r²SCAN+rVV10, where a higher state that holds it is counted.", "HSE06": -1.0, "screened hybrid": -1.0, "r²SCAN+rVV10": -1.02}, {"member": "C_S–C_S(across) in HfS₂", "note": "HSE06's gap is 2.18 eV.", "HSE06": -0.09, "screened hybrid": -0.09, "r²SCAN+rVV10": -0.12, "rev-vdW-DF2": -0.16}, {"member": "C_S–C_S(across) in SnS₂", "note": "HSE06's gap is 2.52 eV. At the charge 0, r²SCAN+rVV10 has another shape or spin than HSE06, and rev-vdW-DF2 starts from that. At the charge 0 the same atoms were 0.8 eV lower as another defect, in HSE06, which isn't counted.", "HSE06": 0.23, "screened hybrid": 0.26, "r²SCAN+rVV10": 0.17, "rev-vdW-DF2": 0.32}], "agreement": {"margin": 0.1, "all methods": {"on_each_member's_sign": {"agree": 6, "disagree": 0, "too_close_to_tell": 1}, "on_each_pair's_order": {"agree": 13, "disagree": 0, "too_close_to_tell": 8}}, "screened hybrid against HSE06": {"on_each_member's_sign": {"agree": 6, "disagree": 0, "too_close_to_tell": 1}, "on_each_pair's_order": {"agree": 17, "disagree": 0, "too_close_to_tell": 4}, "mean_difference": 0.0229, "mean_absolute_difference_as_percent_of_the_mean_size": 2.6, "mean_absolute_difference_in_changes_between_members_as_percent_of_their_mean_size": 3.0}, "r²SCAN+rVV10 against HSE06": {"on_each_member's_sign": {"agree": 6, "disagree": 0, "too_close_to_tell": 1}, "on_each_pair's_order": {"agree": 13, "disagree": 0, "too_close_to_tell": 8}, "mean_difference": 0.0286, "mean_absolute_difference_as_percent_of_the_mean_size": 6.9, "mean_absolute_difference_in_changes_between_members_as_percent_of_their_mean_size": 11.7}, "rev-vdW-DF2 against HSE06": {"on_each_member's_sign": {"agree": 3, "disagree": 0, "too_close_to_tell": 1}, "on_each_pair's_order": {"agree": 5, "disagree": 0, "too_close_to_tell": 1}, "mean_difference": 0.04, "mean_absolute_difference_as_percent_of_the_mean_size": 10.7, "mean_absolute_difference_in_changes_between_members_as_percent_of_their_mean_size": 9.8}}}, {"quantity": "the (0/-1) level, in eV above the middle of each method's own gap", "methods_and_checks": ["Plane-wave DFT, of single defects or pairs in free-standing monolayers, in cells of 72 to 252 sites at Γ, with no spin–orbit coupling. Each charge's lowest shape and spin was searched for, and charged cells are corrected to a lone defect. HSE06, r²SCAN+rVV10 and rev-vdW-DF2 are relaxed on their own lattices. The screened hybrid, whose exact exchange follows the sheet's screening, is a single point on HSE06's structure. X_Y is X on a site of Y, v a vacancy, ad an adatom and i an interstitial. The levels missed their lab check, by about 15% of the gap against 12 that were measured on substrates, and ordered those no better than chance. HSE06's type of doping was right in 24 of 26 cases. No formation energy was checked against a measurement."], "members": [{"member": "C_S–C_S(across) in MoS₂", "note": "HSE06's gap is 2.22 eV.", "HSE06": -0.05, "screened hybrid": -0.02, "r²SCAN+rVV10": 0.04, "rev-vdW-DF2": 0.06}, {"member": "C_S–C_S(across) in WS₂", "note": "HSE06's gap is 2.36 eV.", "HSE06": -0.13, "screened hybrid": -0.11, "r²SCAN+rVV10": -0.04, "rev-vdW-DF2": -0.03}, {"member": "C_Se–C_Se(across) in WSe₂", "note": "HSE06's gap is 2.08 eV.", "HSE06": -0.24, "screened hybrid": -0.21, "r²SCAN+rVV10": -0.14, "rev-vdW-DF2": -0.11}, {"member": "C_Se–C_Se(across) in MoSe₂", "note": "HSE06's gap is 1.98 eV.", "HSE06": -0.16, "screened hybrid": -0.12, "r²SCAN+rVV10": -0.05, "rev-vdW-DF2": -0.04}, {"member": "C_Te–C_Te(across) in MoTe₂", "note": "HSE06's gap is 1.57 eV.", "HSE06": -0.2, "screened hybrid": -0.16, "r²SCAN+rVV10": -0.09, "rev-vdW-DF2": -0.05}, {"member": "C_S–C_S(across) in HfS₂", "note": "HSE06's gap is 2.18 eV.", "HSE06": 0.99, "screened hybrid": 0.93, "r²SCAN+rVV10": 0.8, "rev-vdW-DF2": 0.67}, {"member": "C_S–C_S(across) in SnS₂", "note": "No such level was found in or near the gap."}], "agreement": {"margin": 0.1, "all methods": {"on_each_member's_sign": {"agree": 2, "disagree": 0, "too_close_to_tell": 4}, "on_each_pair's_order": {"agree": 7, "disagree": 0, "too_close_to_tell": 8}}, "screened hybrid against HSE06": {"on_each_member's_sign": {"agree": 5, "disagree": 0, "too_close_to_tell": 1}, "on_each_pair's_order": {"agree": 7, "disagree": 0, "too_close_to_tell": 8}, "mean_difference": 0.0167, "mean_absolute_difference_as_percent_of_the_mean_size": 12.4, "mean_absolute_difference_in_changes_between_members_as_percent_of_their_mean_size": 8.4}, "r²SCAN+rVV10 against HSE06": {"on_each_member's_sign": {"agree": 2, "disagree": 0, "too_close_to_tell": 4}, "on_each_pair's_order": {"agree": 7, "disagree": 0, "too_close_to_tell": 8}, "mean_difference": 0.0517, "mean_absolute_difference_as_percent_of_the_mean_size": 39.0, "mean_absolute_difference_in_changes_between_members_as_percent_of_their_mean_size": 23.7}, "rev-vdW-DF2 against HSE06": {"on_each_member's_sign": {"agree": 2, "disagree": 0, "too_close_to_tell": 4}, "on_each_pair's_order": {"agree": 7, "disagree": 0, "too_close_to_tell": 8}, "mean_difference": 0.0483, "mean_absolute_difference_as_percent_of_the_mean_size": 52.5, "mean_absolute_difference_in_changes_between_members_as_percent_of_their_mean_size": 37.0}}}]}